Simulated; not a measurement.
{"material": "amorphous SiO₂/largely crystalline HfO₂ with an oxide layer of 50% Be and 50% La, at 3.6×10¹⁴ cations/cm²", "family": "thinner and thicker dipole layers between amorphous silica and largely crystalline hafnia", "design": {"dopant": "La", "codopant": "Be", "share": 50, "cations": 4}, "added_cations_1e14_per_cm2": {"Be": 1.81, "La": 1.81}, "method": "Learned potentials made this structure. NEP89 quenched the two films, and PET-MAD relaxed them, and then, with every mass set to 25 u, melted the middle of the stack at 5000 K, held it at 3200 K for 4.5 ps, cooled it to 1400 K in 9 ps and then to 100 K, and relaxed it. r²SCAN at 500 eV (PAW, Γ point, dipole correction) then relaxed it for up to 12 steps, towards 0.12 eV/Å. Atoms tagged 0 stayed where the potentials put them, and those tagged 2 moved as one body. The undoped stacks' and crystalline oxides' values were calculated beforehand in the DFT code, with the same PAW files. A threshold shift is the vacuum step of a blank, which is the same stack with a layer of HfO₂, less this stack's. The blank's layer has as many cations as this one. What HSE06 adds to the blank is taken from a blank with eight. No cell was tested for whether bonds still join the silica to the hafnia.", "check_against_measurements": "At this dose the method failed its check. With La, Al and Y, mean shifts from the blank were 0.165 V off, where predicting no shift gives 0.166, though the three came out in the measured order. From the stack with no layer, which wasn't the check's zero, they were 0.05 V off. The measured values were interpolated or scaled from other doses, and the other elements and quantities are unchecked at this one. No measured shift was compared for Be. Measured with La alone, in other stacks: −55 mV for each 10¹⁴/cm² (Suarez-Segovia et al., IEEE Electron Device Letters), and −0.35 V from a cap of unknown dose (Sato et al., VLSI Symposium 2008).", "limits": "There is no silicon channel, gate metal or fixed charge, and the layer was put at the interface by hand. The potentials have no explicit long-range electrostatics. PET-MAD's energies favour large dipoles more than r²SCAN's do, so it probably exaggerates differences between layers. The slab's free faces can set its gap. The melt's height is fixed by an assumed volume for each oxide, which the added thickness mostly repeats.", "note": "This is one small glass. Its step scatters from glass to glass by 0.6 to 1.2 V, depending on the layer, so only the mean of many is a prediction. A state's shares are as the DFT code divides it among the atoms, and another division would give other shares.", "zero_of_the_shifts": "The blank only adds HfO₂ to HfO₂, which should shift nothing, yet its vacuum step lies 0.21 ± 0.05 V from that of the stack with no layer, for an unknown cause. So the zero of these shifts is unsure by about that much, and those from the blank were mostly more negative than the measured ones.", "threshold_shift_of_all_cells_V": {"mean": -0.301, "standard_error": 0.077, "cells": 127, "mean_from_the_stack_with_no_layer": -0.089}, "r2SCAN": {"vacuum_step_hafnia_less_silica_eV": -0.537, "slab_gap_eV": 4.593, "highest_filled_state_shares": {"Si": 0.0, "O": 0.96, "Hf": 0.04, "La": 0.0, "Be": 0.0}, "lowest_empty_state_shares": {"Si": 0.01, "O": 0.48, "Hf": 0.5, "La": 0.01, "Be": 0.0}, "threshold_shift_V": -1.175, "largest_force_left_eV_per_angstrom": 0.114, "dopants": {"Be": {"effective_coordination_number": 3.46, "oxygen_bond_angstrom": 1.611, "share_of_its_oxygens_on_Si": 0.29, "share_of_its_oxygens_on_Hf": 1.0}, "La": {"effective_coordination_number": 5.54, "oxygen_bond_angstrom": 2.41, "share_of_its_oxygens_on_Si": 0.36, "share_of_its_oxygens_on_Hf": 0.82}}, "Si_O_Si_bridges": 42, "oxygens_on_one_Si": 12, "O_O_bonds": 0}, "structure_from_the_learned_potentials": {"cell_angstrom": [10.5, 10.5, 28.0], "elements": "Si O Si O O O O Si Si Si O Si Si O O O O O Si O O O Si Si O O Si O O Si Si O Si O O O O O Si O O Si O O O O O Si Si O O O O Si Si O O O O O O Si Si O O O O Si O Si O O O Hf Hf O Hf Hf O Hf Hf O O O O O O O O O Hf Hf Hf O O O O O O O Hf Hf Hf Hf O O O O Hf O O O Hf O O Hf O O O O O Hf O O O O O Hf O O O O Hf O Hf Hf Hf Hf O O O O O Hf O La Be O O Be O La O", "tags": "111110010000110110011101010101100001001110000101001011000001110010111011222111211211211111222111121211121212111112122212112122121112111112111221111111111", "positions_angstrom": [[7.231, 6.885, 10.072], [2.26, 5.993, 13.571], [0.208, 1.249, 10.621], [1.893, 1.964, 17.921], [7.196, 0.287, 9.97], [4.228, 0.771, 6.173], [3.615, 0.023, 8.527], [10.075, 6.338, 10.276], [8.544, 1.323, 6.289], [1.654, 8.799, 6.793], [7.317, 7.693, 6.27], [6.32, 3.353, 6.325], [8.804, 3.457, 10.586], [7.411, 3.468, 9.833], [10.498, 6.438, 8.714], [6.561, 6.005, 11.326], [9.484, 4.889, 10.606], [3.289, 8.769, 6.624], [4.272, 9.977, 7.142], [6.444, 8.291, 10.127], [10.002, 2.534, 9.957], [7.344, 6.232, 13.886], [1.027, 1.058, 6.004], [5.883, 3.069, 9.393], [3.034, 5.487, 8.19], [4.937, 9.814, 11.433], [7.544, 6.204, 6.913], [8.77, 7.276, 10.467], [8.376, 9.32, 8.153], [4.212, 8.754, 12.508], [9.78, 8.21, 15.403], [3.107, 3.1, 7.299], [0.102, 6.146, 7.134], [7.594, 2.522, 5.74], [7.888, 10.376, 5.873], [5.302, 7.671, 12.967], [9.104, 5.886, 6.606], [1.35, 9.315, 8.335], [2.25, 6.523, 12.012], [9.798, 0.024, 10.081], [0.791, 6.64, 11.298], [2.081, 4.222, 7.834], [1.308, 1.248, 7.61], [0.946, 4.78, 6.827], [2.177, 1.953, 5.226], [0.371, 1.502, 12.219], [8.712, 1.345, 7.933], [6.554, 9.667, 10.974], [7.343, 9.203, 6.873], [6.665, 4.953, 6.332], [7.649, 1.167, 15.946], [1.139, 9.95, 5.746], [2.912, 8.014, 11.907], [3.396, 4.852, 9.662], [8.544, 0.18, 9.057], [5.803, 9.532, 7.265], [6.145, 2.661, 7.803], [0.892, 7.412, 6.485], [7.179, 6.339, 8.491], [8.604, 2.862, 12.094], [2.08, 3.799, 9.471], [9.937, 2.624, 12.994], [2.012, 0.276, 8.721], [4.918, 3.121, 5.488], [3.207, 5.582, 11.084], [10.025, 1.533, 5.644], [1.747, 0.864, 10.203], [6.056, 6.207, 12.903], [5.178, 2.057, 10.405], [3.613, 2.255, 5.999], [4.933, 4.4, 9.518], [7.398, 9.682, 12.341], [2.074, 9.7, 20.925], [9.08, 8.029, 22.055], [0.34, 5.592, 20.447], [0.222, 6.501, 18.546], [9.104, 2.74, 19.9], [0.8, 0.16, 17.847], [9.089, 4.602, 20.953], [2.243, 2.377, 15.949], [5.594, 7.584, 18.198], [7.33, 6.784, 22.183], [0.34, 3.703, 19.447], [7.481, 1.153, 19.691], [5.578, 1.636, 21.63], [2.052, 9.258, 18.216], [7.209, 8.925, 18.401], [4.995, 5.234, 13.702], [1.824, 5.853, 16.231], [5.751, 1.552, 17.94], [3.821, 0.301, 21.462], [7.322, 0.3, 21.474], [5.577, 8.037, 22.049], [3.798, 6.482, 18.5], [3.861, 3.652, 19.396], [0.872, 0.666, 15.841], [0.544, 3.376, 15.788], [3.832, 9.223, 22.765], [4.796, 9.397, 17.75], [9.08, 1.632, 21.646], [3.728, 5.849, 15.308], [4.198, 9.521, 15.731], [7.558, 0.384, 17.846], [3.84, 5.595, 20.446], [5.526, 6.48, 16.354], [2.079, 1.636, 21.628], [7.411, 6.359, 18.355], [2.069, 7.13, 20.249], [7.42, 5.901, 15.818], [3.882, 1.036, 19.564], [9.435, 1.764, 14.316], [3.284, 7.797, 16.005], [2.087, 2.7, 19.835], [5.59, 4.609, 20.942], [9.063, 2.121, 17.861], [0.319, 0.298, 21.472], [5.571, 7.129, 20.243], [3.83, 6.782, 22.186], [6.12, 9.481, 15.258], [0.326, 9.218, 22.774], [3.63, 3.995, 16.068], [9.019, 2.982, 16.116], [7.32, 9.222, 22.774], [3.739, 0.82, 16.507], [2.089, 4.606, 20.944], [0.33, 6.778, 22.192], [7.325, 3.679, 19.436], [7.345, 5.593, 20.445], [9.307, 5.077, 15.948], [0.262, 8.309, 16.692], [0.126, 4.012, 13.303], [5.579, 9.702, 20.913], [7.327, 0.024, 14.158], [9.407, 9.914, 18.063], [0.507, 5.337, 14.82], [9.038, 7.848, 18.257], [5.577, 2.662, 19.83], [2.076, 8.032, 22.054], [3.742, 9.752, 13.689], [10.254, 7.139, 14.337], [0.329, 1.098, 19.653], [9.083, 7.126, 20.247], [9.074, 9.696, 20.928], [1.974, 7.309, 17.838], [3.188, 2.173, 14.192], [5.42, 2.502, 15.587], [4.431, 0.536, 18.082], [7.181, 3.892, 15.994], [8.42, 7.691, 16.212], [10.22, 0.466, 14.898], [9.39, 9.674, 14.73], [3.995, 1.492, 12.227], [6.008, 1.377, 13.614]]}, "structure_after_r2SCAN": {"cell_angstrom": [10.5, 10.5, 28.0], "elements": "Si O Si O O O O Si Si Si O Si Si O O O O O Si O O O Si Si O O Si O O Si Si O Si O O O O O Si O O Si O O O O O Si Si O O O O Si Si O O O O O O Si Si O O O O Si O Si O O O Hf Hf O Hf Hf O Hf Hf O O O O O O O O O Hf Hf Hf O O O O O O O Hf Hf Hf Hf O O O O Hf O O O Hf O O Hf O O O O O Hf O O O O O Hf O O O O Hf O Hf Hf Hf Hf O O O O O Hf O La Be O O Be O La O", "tags": "111110010000110110011101010101100001001110000101001011000001110010111011222111211211211111222111121211121212111112122212112122121112111112111221111111111", "positions_angstrom": [[7.208, 6.966, 10.03], [2.341, 6.258, 13.434], [0.207, 1.382, 10.555], [1.922, 2.351, 17.653], [7.178, 0.338, 9.91], [4.228, 0.771, 6.173], [3.615, 0.023, 8.527], [10.023, 6.436, 10.252], [8.544, 1.323, 6.289], [1.654, 8.799, 6.793], [7.317, 7.693, 6.27], [6.32, 3.353, 6.325], [8.788, 3.547, 10.487], [7.381, 3.515, 9.784], [10.498, 6.438, 8.714], [6.526, 6.112, 11.274], [9.395, 5.0, 10.537], [3.289, 8.769, 6.624], [4.272, 9.977, 7.142], [6.389, 8.352, 10.015], [10.001, 2.646, 9.845], [7.344, 6.585, 13.766], [1.027, 1.058, 6.004], [5.865, 3.097, 9.365], [3.034, 5.487, 8.19], [4.889, 9.891, 11.288], [7.544, 6.204, 6.913], [8.739, 7.4, 10.414], [8.376, 9.32, 8.153], [4.117, 8.888, 12.351], [9.833, 8.572, 15.111], [3.107, 3.1, 7.299], [0.102, 6.146, 7.134], [7.594, 2.522, 5.74], [7.888, 10.376, 5.873], [5.091, 7.73, 12.897], [9.104, 5.886, 6.606], [1.35, 9.315, 8.335], [2.238, 6.709, 11.868], [9.791, 0.125, 10.099], [0.746, 6.736, 11.248], [2.081, 4.222, 7.834], [1.308, 1.248, 7.61], [0.946, 4.78, 6.827], [2.177, 1.953, 5.226], [0.443, 1.753, 12.117], [8.712, 1.345, 7.933], [6.494, 9.72, 10.879], [7.343, 9.203, 6.873], [6.665, 4.953, 6.332], [7.621, 1.481, 15.64], [1.139, 9.95, 5.746], [2.827, 8.214, 11.652], [3.398, 4.89, 9.656], [8.544, 0.18, 9.057], [5.803, 9.532, 7.265], [6.145, 2.661, 7.803], [0.892, 7.412, 6.485], [7.179, 6.339, 8.491], [8.638, 2.993, 12.007], [2.101, 3.808, 9.482], [10.022, 2.915, 12.858], [2.012, 0.276, 8.721], [4.918, 3.121, 5.488], [3.202, 5.724, 11.003], [10.025, 1.533, 5.644], [1.736, 0.916, 10.171], [6.042, 6.366, 12.839], [5.143, 2.05, 10.3], [3.613, 2.255, 5.999], [4.929, 4.431, 9.53], [7.33, 9.687, 12.243], [2.094, 10.129, 20.622], [9.1, 8.458, 21.752], [0.36, 6.021, 20.144], [0.23, 6.925, 18.256], [9.124, 3.166, 19.612], [0.813, 0.573, 17.575], [9.109, 5.032, 20.649], [2.29, 2.753, 15.701], [5.601, 8.025, 17.914], [7.35, 7.213, 21.88], [0.359, 4.128, 19.145], [7.491, 1.594, 19.4], [5.598, 2.065, 21.326], [2.085, 9.694, 17.934], [7.232, 9.34, 18.109], [5.089, 5.313, 13.659], [1.856, 6.206, 16.039], [5.781, 2.0, 17.638], [3.841, 0.73, 21.159], [7.342, 0.729, 21.17], [5.597, 8.466, 21.745], [3.819, 6.898, 18.218], [3.879, 4.088, 19.107], [0.965, 0.99, 15.569], [0.59, 3.753, 15.572], [3.852, 9.652, 22.462], [4.804, 9.846, 17.512], [9.1, 2.062, 21.342], [3.761, 6.188, 15.163], [4.143, 9.908, 15.516], [7.55, 0.801, 17.566], [3.86, 6.024, 20.142], [5.533, 6.841, 16.135], [2.099, 2.066, 21.324], [7.439, 6.776, 18.023], [2.089, 7.559, 19.945], [7.451, 6.263, 15.712], [3.917, 1.479, 19.266], [9.541, 2.123, 14.196], [3.292, 8.168, 15.824], [2.112, 3.131, 19.546], [5.61, 5.038, 20.639], [9.074, 2.491, 17.581], [0.339, 0.728, 21.169], [5.591, 7.558, 19.94], [3.85, 7.211, 21.883], [6.048, 9.688, 15.05], [0.346, 9.648, 22.47], [3.65, 4.325, 15.881], [9.061, 3.371, 15.867], [7.34, 9.65, 22.471], [3.802, 1.262, 16.217], [2.109, 5.036, 20.641], [0.35, 7.207, 21.889], [7.352, 4.12, 19.128], [7.365, 6.022, 20.142], [9.358, 5.459, 15.764], [0.306, 8.702, 16.404], [0.167, 4.337, 13.082], [5.599, 10.13, 20.61], [7.265, 0.214, 13.973], [9.424, 10.328, 17.754], [0.547, 5.68, 14.628], [9.076, 8.284, 17.958], [5.6, 3.091, 19.522], [2.096, 8.461, 21.751], [3.62, 9.93, 13.483], [10.333, 7.476, 14.079], [0.329, 1.53, 19.362], [9.103, 7.554, 19.944], [9.094, 10.125, 20.625], [1.993, 7.735, 17.583], [3.19, 2.55, 13.91], [5.462, 2.938, 15.159], [4.469, 0.998, 17.781], [7.233, 4.249, 15.738], [8.471, 8.078, 15.922], [10.274, 0.795, 14.669], [9.434, 10.026, 14.437], [3.806, 1.586, 12.028], [5.925, 1.496, 13.359]]}, "run_times": ["melt and quench of 2 cells with the learned potential PET-MAD, 64 runs (153 atoms): 1,815 to 4,744 s each on 4 vCPUs (AMD EPYC, Intel Xeon).", "r²SCAN relaxation, 127 runs (153 atoms): 96 to 649 s each on 16 vCPUs (AMD EPYC, Intel Xeon).", "HSE06 single point, 4 runs (153 atoms): 370 to 755 s each on 16 vCPUs (AMD EPYC, Intel Xeon)."]}